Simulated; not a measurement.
{"material": "amorphous Ge₄₂As₂₇Se₃₁", "nominal_atomic_percent": {"As": 27.0, "Ge": 42.0, "Se": 31.0}, "how_its_cells_were_made": "A learned potential (a NEP) cooled 6 melts of about 100 atoms (starting temperature 1200 K) at 0.7 K/ps, under 0.3 GPa, and another, PET-MAD, annealed them. VASP, in r²SCAN+rVV10 without spin, then relaxed each glass's atoms and volume at 0 K. The melts were cooled under a load, which was chosen to bring six trial glasses near their measured densities. So fast a quench leaves more disorder than a real glass has, and the composition may really crystallise or unmix.", "cell": "Number 6 of 6. One cell's values scatter about the glass's.", "atoms_in_the_cell": {"As": 28, "Ge": 43, "Se": 32}, "structure": {"method": "A learned potential's quench, last relaxed in r²SCAN+rVV10 by our DFT code.", "cubic_cell_side_angstrom": 13.788, "positions_angstrom": {"As": [[2.38, 12.87, 1.7], [8.68, 3.98, 9.9], [6.76, 2.25, 4.41], [1.61, 8.71, 10.95], [12.22, 1.47, 6.2], [3.6, 10.74, 12.85], [9.33, 2.89, 13.41], [7.69, 0.5, 11.09], [9.58, 7.9, 1.08], [5.25, 8.72, 9.34], [7.54, 7.87, 9.56], [4.8, 7.91, 11.76], [7.35, 7.14, 5.0], [9.4, 11.5, 8.83], [5.6, 11.86, 0.16], [13.52, 2.91, 9.25], [7.42, 2.87, 11.76], [4.71, 13.55, 1.75], [8.55, 6.39, 13.22], [1.6, 6.38, 9.85], [8.64, 3.16, 5.76], [3.7, 6.32, 3.63], [2.36, 6.22, 7.53], [5.87, 9.18, 1.67], [4.43, 7.2, 1.34], [5.23, 5.5, 11.73], [2.29, 10.11, 3.01], [6.2, 0.41, 7.61]], "Ge": [[6.79, 13.75, 5.24], [1.85, 7.91, 3.97], [5.6, 13.31, 11.94], [12.92, 8.12, 7.59], [7.81, 8.26, 2.84], [13.19, 9.21, 9.86], [0.32, 5.06, 2.17], [12.05, 13.39, 2.36], [1.27, 8.13, 6.43], [6.94, 11.98, 8.56], [1.97, 3.45, 7.52], [7.8, 2.26, 2.04], [11.26, 2.3, 8.3], [6.76, 5.51, 9.67], [5.01, 7.86, 5.06], [2.75, 9.11, 0.75], [10.02, 10.9, 11.19], [6.86, 5.6, 1.17], [11.92, 3.56, 4.6], [10.35, 6.06, 2.48], [11.14, 12.66, 12.7], [4.64, 7.13, 7.47], [10.02, 1.21, 5.28], [12.35, 12.61, 6.23], [8.1, 9.27, 6.1], [9.19, 0.43, 13.08], [12.59, 1.81, 11.25], [8.68, 2.13, 8.14], [5.14, 12.38, 3.91], [1.25, 1.48, 4.89], [4.69, 9.96, 3.66], [3.79, 0.23, 6.96], [3.04, 4.66, 10.93], [9.66, 9.07, 8.09], [10.8, 3.52, 11.52], [11.37, 9.11, 3.92], [0.71, 11.89, 7.58], [13.58, 13.67, 12.51], [2.42, 4.82, 0.73], [7.31, 8.2, 12.0], [13.14, 5.24, 9.8], [2.23, 12.84, 13.05], [1.52, 1.23, 2.36]], "Se": [[7.96, 13.64, 1.27], [13.41, 12.36, 3.99], [3.18, 2.75, 1.72], [6.15, 10.53, 6.78], [11.25, 11.57, 1.08], [3.64, 3.11, 9.29], [13.76, 7.39, 2.61], [13.25, 11.55, 9.68], [2.3, 9.99, 7.58], [2.05, 13.66, 8.56], [6.0, 3.4, 0.79], [3.59, 2.38, 5.82], [8.92, 10.18, 3.89], [3.6, 0.81, 12.05], [11.68, 9.79, 6.38], [11.87, 4.54, 1.44], [8.4, 4.73, 2.9], [9.03, 12.89, 5.59], [11.99, 5.61, 11.83], [1.44, 3.84, 12.47], [11.28, 8.84, 11.27], [13.29, 1.17, 0.87], [10.77, 6.83, 4.67], [5.24, 11.62, 10.23], [0.55, 4.05, 4.44], [8.19, 10.34, 12.68], [12.03, 5.91, 7.77], [10.7, 1.54, 2.98], [11.29, 0.37, 9.77], [6.0, 5.18, 7.45], [3.06, 12.7, 5.12], [0.84, 8.27, 13.18]]}}, "density": {"method": "The volume that VASP's r²SCAN+rVV10 gave after the learned potential's quench.", "known_error": "It was about 4% under the measured density in 32 chalcogenide glasses and films.", "g_per_cm3": 4.91}, "thermal_conductivity": {"method": "Calculated by the harmonic theory of Allen and Feldman, in r²SCAN+rVV10 without spin, by our plane-wave PAW DFT code. That relaxed the cell's atoms again at its volume, to 0.003 eV/Å, and found its force constants by perturbation theory, at 300 eV and Γ. They were interpolated to 4×4×4 wavevectors. The long-ranged forces of the Born charges are left out in this cell, and the levels there are smeared by 0.05 eV. A mode's diffusivity sums its couplings to the others by the heat flux, and we gave that sum's delta function a Gaussian's standard deviation of 0.45 meV, which is four spacings of the lower half of the modes. The modes have Bose–Einstein statistics, and the structure is frozen at every temperature. Anharmonicity, the long free paths of sound waves, any electrons' heat and a film's interfaces are left out.", "known_error": "It usually reads low, and it failed its check on changes. For about 35 chalcogenide glasses and films at room temperature, it gave a median of about 0.75 of the measured value, and 0.6 to 1.15 for eight in ten. Most bulk selenides read about 0.7, as did Ge₂Sb₂Te₅, the best-measured film, while one laboratory's films and two Te-rich glasses mostly read high. It followed the changes among bulk Ge–Ga–Se glasses, but among like tellurides it did worse than assuming none. Other temperatures are unchecked, and many such glasses soften or crystallise below 600 K.", "at_300_k_w_per_m_k": 0.227, "along_x_y_and_z_at_300_k_w_per_m_k": [0.224, 0.21, 0.246], "by_temperature_w_per_m_k": {"100 K": 0.199, "150 K": 0.215, "200 K": 0.221, "250 K": 0.225, "300 K": 0.227, "400 K": 0.229, "500 K": 0.23, "600 K": 0.23}, "notes_on_the_results": {"cautions": ["Its response to a field was very uneven, or off by over 10% by the program's estimate, so it was run again without the field."]}}, "run_times": ["r²SCAN+rVV10 relaxation, perturbation theory with a field and Allen–Feldman sums in our DFT code (103 atoms): 1,007 s on 16 vCPUs (AMD EPYC).", "r²SCAN+rVV10 relaxation, perturbation theory and Allen–Feldman sums in our DFT code (103 atoms): 844 s on 16 vCPUs (AMD EPYC)."]}